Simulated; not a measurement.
{"formula": "SrLaO2I", "space_group": "Cmcm", "property": "refractive index and optical absorption", "method": {"name": "r²SCAN+rVV10 by independent particles, moved to HSE06's gap, without excitons, local fields, phonons or spin–orbit coupling", "program": "dft", "known_error": "In our tests on 54 crystals with direct gaps over 1.2 eV, it missed the refractive index measured below the gap by 3% on average, while Abbe numbers were about a quarter too high, and absorption near the edge was often only half the measured."}, "notes": ["If p, d or f levels of I form a band edge, spin–orbit coupling mixes them, which can brighten a weak or forbidden transition, though not one that parity forbids, and can shrink the spread between polarisations. r²SCAN+rVV10 misplaces the f levels of La, so the transitions from or to them are unreliable.", "The remaining notes are on the crystal's structure and ground state.", "The gap in r²SCAN+rVV10 is typically 20 to 30% too narrow, by our tests."], "caution": "Some of these results are doubtful; see the notes after them.", "values": {"refractive_index_at_long_wavelengths": 1.99, "electronic_permittivity": 3.96, "refractive_index_at_589_nm": 2.04, "refractive_index_at_589_nm_by_polarisation": {"along a": 2.06, "along b": 1.98, "along c": 2.08}, "birefringence_at_long_wavelengths": 0.089, "birefringence_at_589_nm": 0.099, "abbe_number": 29, "onset_of_direct_absorption_at_1_per_μm_eV": 4.72, "onset_above_band_gap_eV": 0.16, "onset_of_direct_absorption_at_10_per_μm_eV": 5.6, "direct_absorption_at_589_nm_per_μm": 0, "efficiency_of_an_ideal_solar_cell_0.5_μm_thick_by_direct_absorption_percent": 0.0}, "structure": {"cell": {"a": 5.979, "b": 13.464, "c": 5.952}, "sites": [["Sr", "4c", 0, 0.0826, 0.25], ["La", "4c", 0, 0.4222, 0.25], ["O", "8e", 0.2629, 0, 0], ["I", "4c", 0, 0.7517, 0.25]], "relaxed_in": "r²SCAN+rVV10", "starting_structure": "a calculated one, made by putting other elements into a structure from the Materials Project or the Crystallography Open Database and relaxing it with the learned potential PET-OMat"}, "ground_state": {"method": "r²SCAN+rVV10", "program": "dft", "energy_above_hull_meV_per_atom": 0, "magnetic_order": "none"}, "notes_on_the_results": {"notes": ["Every transition is moved up by 0.72 eV, which makes the least direct gap 4.59 eV, as in HSE06. The band gap in HSE06 is 4.56 eV, and without phonons nothing is absorbed between the two.", "The transition across r²SCAN+rVV10's least direct gap, at Γ, is forbidden or nearly so: its Kane energy 2|p|²/m is under 0.01 eV. The first transition at that point whose mean Kane energy is 1 eV or more lies 0.08 eV higher.", "Some polarisation reaches 1 per μm at 4.68 eV, and at 5.35 eV all of them do, a spread of 0.67 eV. By axis, it is first reached at 4.74 eV along a, 5.35 eV along b and 4.68 eV along c.", "Up to 12 eV, the mean ε₂, smoothed by 0.1 eV, has a peak of 8.3 at 7.1 eV.", "Spin–orbit coupling, which is left out, narrows the least direct gap by 0.16 eV, and may move the onsets by as much.", "The onsets share the error of HSE06's gap. In our tests on crystals other than halides to which it gave 4 to 6 eV, HSE06 missed 14 measured band gaps by 0.4 eV on average, nearly always too narrow, and 28 edges of absorption by as much, either way.", "The remaining notes are on the crystal's structure and ground state.", "Learned potentials relaxed some other structures of this formula and put them higher, and DFT didn't calculate them, so one may still be lower."]}, "run_times": {"this_property": ["HSE06 single point with band energies (10 atoms, 36 k-points, bands at 5 k-points): 16 s on 16 vCPUs (AMD EPYC).", "r²SCAN+rVV10 single point with independent-particle optics (10 atoms, 96 k-points, 48-point k-mesh for the optics, 129 bands, k·p interpolation between the k-points): 62 s on 4 vCPUs (Intel Xeon).", "r²SCAN+rVV10 single point with independent-particle optics (10 atoms, 96 k-points, 1 k-point for the optics, 57 empty bands): 38 s on 4 vCPUs (Intel Xeon).", "Together these used 11 vCPU-minutes."]}}